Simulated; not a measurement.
{"series": "F atoms in place of O in amorphous In–Ga–Zn oxides in which Zn is 1/5 of the cations", "what_changes": "how much of the rest is Ga, in place of In, and the rate of cooling where the members' names differ in it", "about": "These values are gathered from the members' own records, and the series may have further members that aren't given here. A pair of members is compared in the methods that have both. The methods disagree on it if two put it in opposite orders, each by more than any stated margin, and it's otherwise too close to tell if one is within that margin. Signs are counted likewise. A percentage is null where the mean size is within the margin. Agreement between methods doesn't show that they're right.", "quantities": [{"quantity": "the mean over sites of the barrier of the lowest hop found at charge +1 (F moves to another place), in eV", "methods_and_checks": ["Plane-wave PAW DFT in our DFT code, in periodic amorphous cells of about 72 metal atoms that a learned potential quenched and r²SCAN relaxed. r²SCAN found the structures, and the hybrids are single points there. DD-PBE0 has 1/ε∞ of exact exchange, and HISS is a double range-separated hybrid. Each site is an O that was chosen at random, apart from its cell's others. \"HSE06, relaxed\" is no single point, but has each structure converged again in HSE06. At each charge DFT relaxed starting structures about the site. Where a first round of those gave a form of the wanted sort, with an even number of electrons, a learned potential proposed more. The lowest form of that sort was taken, which needn't be the lowest in the cell. Where hops were searched, it then settled, step by step, into any lower minimum that it reaches with its charge kept, either over less than 0.2 eV or, if that minimum is no hop away, by a way no higher than its lowest hop. The film wasn't annealed about it. At +1 it's the ion F⁻ at the chosen O's site, or within 2.5 Å of it. At −1, r²SCAN searched for a form that traps two further electrons on metals, of which one lies within 4.2 Å of that site or of the ion. Where there is none, or the level (+1/−1) lies over the conduction edge, it's a shallow donor as far as this search shows, and any such trap is at most metastable. Its starts had the ion at or beside its site, so that form and level are for an ion that has had no time to diffuse away. Parting into a neutral vacancy and a distant ion is often lower, and is estimated apart, where both were calculated. That adds the vacancy's formation energy to that of the added ion that is its cell's lowest in r²SCAN, with no interaction or barrier. Charge 0 wasn't searched, since all three traps of one electron that we tested gave it to the band in a larger cell. A hop moves the defect by over 1.5 Å, or changes which anions are bonded to each other. It keeps its charge all the way, and in r²SCAN has a barrier back of at least 0.15 eV. Ways on which the charge leaves for a band weren't aimed at, and don't count. A move of under 2.5 Å counts only if the ion both loses a metal and gains one. Changing places with an O was hardly searched. A hop may only cross the void that it's in, and leaving that can take several times as much, so the lowest doesn't show how mobile it is. Its hops were aimed at places between the film's atoms. Most leave its own site vacant, though an O may move in. Those by way of a second vacancy, which may be far lower, weren't searched. A hop's barrier is r²SCAN's highest saddle over the start, with no zero-point energy or correction for images. Where it has several, those within 0.1 eV of that one were tested too, and some lower ones, as where its prefactor is large. Its rate adds the waiting time over any of them that lengthens the wait by a quarter or more in some method. An untested one may still be the slowest. A rate is along that one way, and counts no time in any minimum but the start. A hop's end may fall further. A single hop may be undone, so these aren't the activation energies of diffusion. A hop is a site's lowest of its sort in r²SCAN, even where the defect would sooner ionise. A site has no value where none of that sort was converged, and may have none where its search suggests a lower one, so those that have one needn't be typical. Nor has it one in a method in which the hop is shallow, with a filled level at its start or a counted saddle over the conduction edge or within 0.3 eV of it. Of a site's hops that end with the same sort of bonds among anions, only the lowest counts, and none does where a lower way was left unjoined. Two sites that lead to one form and hop count once. The methods share their sites, so they can agree on a difference that is only the sites' scatter. At 14 sites of seven such defects in two compositions, r²SCAN's search was repeated with about twice the starts and paths. Two, of F and Cl in an O's place, found lower starts and hadn't ended. Of the others' 14 lowest barriers, eight stayed within 0.05 eV, and six fell, by 3 to 23%, so a lower hop is often missed. Converged again in cells four times as large, in r²SCAN at the lower cutoff, 13 barriers moved by 0.06 eV (root mean square; 4% of their mean), and one of them by about 20%. Another, which moves 26 atoms, didn't converge there. At the same structures, 94 r²SCAN barriers, none of them O₂'s, differed in VASP by 0.05 eV (root mean square; 4% of their mean), and the oxide ion's by 9%. Against the RPA at the same structures, 131 barriers of F, Cl, N₂ and the oxide ion differed by 8% in r²SCAN, 4% in HSE06, 5% in DD-PBE0 and 14% in HISS (root mean squares, over their mean of 1.3 eV). These defects' prefactors weren't tested, and nor was the harmonic approximation. We know of no measured barrier or rate that is surely this defect's, so these values are unchecked."], "members": [{"member": "In:Ga:Zn = 3:1:1, cooled at 10 K/ps", "note": "Over 13 of 16 sites, with a standard error of about 0.20.", "r²SCAN": 1.51, "HSE06": 1.49, "DD-PBE0": 1.5, "HISS": 1.52, "HSE06, relaxed": 1.49}, {"member": "In:Ga:Zn = 2:2:1, cooled at 10 K/ps", "note": "Over 14 of 16 sites, with a standard error of about 0.13.", "r²SCAN": 1.61, "HSE06": 1.66, "DD-PBE0": 1.69, "HISS": 1.79, "HSE06, relaxed": 1.66}], "agreement": {"margin": 0.28, "all methods": {"on_each_member's_sign": {"agree": 2, "disagree": 0}, "on_each_pair's_order": {"agree": 0, "disagree": 0, "too_close_to_tell": 1}}, "HSE06 against r²SCAN": {"on_each_member's_sign": {"agree": 2, "disagree": 0}, "on_each_pair's_order": {"agree": 0, "disagree": 0, "too_close_to_tell": 1}, "mean_difference": 0.015, "mean_absolute_difference_as_percent_of_the_mean_size": 2.2, "mean_absolute_difference_in_changes_between_members_as_percent_of_their_mean_size": null}, "DD-PBE0 against r²SCAN": {"on_each_member's_sign": {"agree": 2, "disagree": 0}, "on_each_pair's_order": {"agree": 0, "disagree": 0, "too_close_to_tell": 1}, "mean_difference": 0.035, "mean_absolute_difference_as_percent_of_the_mean_size": 2.9, "mean_absolute_difference_in_changes_between_members_as_percent_of_their_mean_size": null}, "HISS against r²SCAN": {"on_each_member's_sign": {"agree": 2, "disagree": 0}, "on_each_pair's_order": {"agree": 0, "disagree": 0, "too_close_to_tell": 1}, "mean_difference": 0.095, "mean_absolute_difference_as_percent_of_the_mean_size": 6.1, "mean_absolute_difference_in_changes_between_members_as_percent_of_their_mean_size": null}, "HSE06, relaxed against r²SCAN": {"on_each_member's_sign": {"agree": 2, "disagree": 0}, "on_each_pair's_order": {"agree": 0, "disagree": 0, "too_close_to_tell": 1}, "mean_difference": 0.015, "mean_absolute_difference_as_percent_of_the_mean_size": 2.2, "mean_absolute_difference_in_changes_between_members_as_percent_of_their_mean_size": null}}}, {"quantity": "the mean over sites of log10 of the rate per second of the lowest hop found at charge +1 (F moves to another place), at 400 °C", "methods_and_checks": ["Plane-wave PAW DFT in our DFT code, in periodic amorphous cells of about 72 metal atoms that a learned potential quenched and r²SCAN relaxed. r²SCAN found the structures, and the hybrids are single points there. DD-PBE0 has 1/ε∞ of exact exchange, and HISS is a double range-separated hybrid. Each site is an O that was chosen at random, apart from its cell's others. \"HSE06, relaxed\" is no single point, but has each structure converged again in HSE06. At each charge DFT relaxed starting structures about the site. Where a first round of those gave a form of the wanted sort, with an even number of electrons, a learned potential proposed more. The lowest form of that sort was taken, which needn't be the lowest in the cell. Where hops were searched, it then settled, step by step, into any lower minimum that it reaches with its charge kept, either over less than 0.2 eV or, if that minimum is no hop away, by a way no higher than its lowest hop. The film wasn't annealed about it. At +1 it's the ion F⁻ at the chosen O's site, or within 2.5 Å of it. At −1, r²SCAN searched for a form that traps two further electrons on metals, of which one lies within 4.2 Å of that site or of the ion. Where there is none, or the level (+1/−1) lies over the conduction edge, it's a shallow donor as far as this search shows, and any such trap is at most metastable. Its starts had the ion at or beside its site, so that form and level are for an ion that has had no time to diffuse away. Parting into a neutral vacancy and a distant ion is often lower, and is estimated apart, where both were calculated. That adds the vacancy's formation energy to that of the added ion that is its cell's lowest in r²SCAN, with no interaction or barrier. Charge 0 wasn't searched, since all three traps of one electron that we tested gave it to the band in a larger cell. A hop moves the defect by over 1.5 Å, or changes which anions are bonded to each other. It keeps its charge all the way, and in r²SCAN has a barrier back of at least 0.15 eV. Ways on which the charge leaves for a band weren't aimed at, and don't count. A move of under 2.5 Å counts only if the ion both loses a metal and gains one. Changing places with an O was hardly searched. A hop may only cross the void that it's in, and leaving that can take several times as much, so the lowest doesn't show how mobile it is. Its hops were aimed at places between the film's atoms. Most leave its own site vacant, though an O may move in. Those by way of a second vacancy, which may be far lower, weren't searched. A hop's barrier is r²SCAN's highest saddle over the start, with no zero-point energy or correction for images. Where it has several, those within 0.1 eV of that one were tested too, and some lower ones, as where its prefactor is large. Its rate adds the waiting time over any of them that lengthens the wait by a quarter or more in some method. An untested one may still be the slowest. A rate is along that one way, and counts no time in any minimum but the start. A hop's end may fall further. A single hop may be undone, so these aren't the activation energies of diffusion. A hop is a site's lowest of its sort in r²SCAN, even where the defect would sooner ionise. A site has no value where none of that sort was converged, and may have none where its search suggests a lower one, so those that have one needn't be typical. Nor has it one in a method in which the hop is shallow, with a filled level at its start or a counted saddle over the conduction edge or within 0.3 eV of it. Of a site's hops that end with the same sort of bonds among anions, only the lowest counts, and none does where a lower way was left unjoined. Rates are from harmonic transition-state theory with quantum modes and no thermal expansion, times Skodje and Truhlar's tunnelling factor for a parabolic barrier. A prefactor is one saddle's rate divided by exp(−barrier/kT), so it includes the zero-point energy, which the barrier leaves out. Every method's rate has r²SCAN's prefactor, in which any other mode within 15 cm⁻¹ of zero counts as 15. Two sites that lead to one form and hop count once. The methods share their sites, so they can agree on a difference that is only the sites' scatter. At 14 sites of seven such defects in two compositions, r²SCAN's search was repeated with about twice the starts and paths. Two, of F and Cl in an O's place, found lower starts and hadn't ended. Of the others' 14 lowest barriers, eight stayed within 0.05 eV, and six fell, by 3 to 23%, so a lower hop is often missed. Converged again in cells four times as large, in r²SCAN at the lower cutoff, 13 barriers moved by 0.06 eV (root mean square; 4% of their mean), and one of them by about 20%. Another, which moves 26 atoms, didn't converge there. At the same structures, 94 r²SCAN barriers, none of them O₂'s, differed in VASP by 0.05 eV (root mean square; 4% of their mean), and the oxide ion's by 9%. Against the RPA at the same structures, 131 barriers of F, Cl, N₂ and the oxide ion differed by 8% in r²SCAN, 4% in HSE06, 5% in DD-PBE0 and 14% in HISS (root mean squares, over their mean of 1.3 eV). These defects' prefactors weren't tested, and nor was the harmonic approximation. We know of no measured barrier or rate that is surely this defect's, so these values are unchecked."], "members": [{"member": "In:Ga:Zn = 3:1:1, cooled at 10 K/ps", "note": "Over 12 of 16 sites, with a standard error of about 1.42. Those that have it needn't be typical.", "r²SCAN": 1.9, "HSE06": 2.1, "DD-PBE0": 2.1, "HISS": 2.0, "HSE06, relaxed": 2.1}, {"member": "In:Ga:Zn = 2:2:1, cooled at 10 K/ps", "note": "Over 14 of 16 sites, with a standard error of about 0.91.", "r²SCAN": 1.1, "HSE06": 0.7, "DD-PBE0": 0.6, "HISS": -0.2, "HSE06, relaxed": 0.8}], "agreement": {"margin": 2.01, "all methods": {"on_each_member's_sign": {"agree": 0, "disagree": 0, "too_close_to_tell": 2}, "on_each_pair's_order": {"agree": 0, "disagree": 0, "too_close_to_tell": 1}}, "HSE06 against r²SCAN": {"on_each_member's_sign": {"agree": 0, "disagree": 0, "too_close_to_tell": 2}, "on_each_pair's_order": {"agree": 0, "disagree": 0, "too_close_to_tell": 1}, "mean_difference": -0.1, "mean_absolute_difference_as_percent_of_the_mean_size": null, "mean_absolute_difference_in_changes_between_members_as_percent_of_their_mean_size": null}, "DD-PBE0 against r²SCAN": {"on_each_member's_sign": {"agree": 0, "disagree": 0, "too_close_to_tell": 2}, "on_each_pair's_order": {"agree": 0, "disagree": 0, "too_close_to_tell": 1}, "mean_difference": -0.15, "mean_absolute_difference_as_percent_of_the_mean_size": null, "mean_absolute_difference_in_changes_between_members_as_percent_of_their_mean_size": null}, "HISS against r²SCAN": {"on_each_member's_sign": {"agree": 0, "disagree": 0, "too_close_to_tell": 2}, "on_each_pair's_order": {"agree": 0, "disagree": 0, "too_close_to_tell": 1}, "mean_difference": -0.6, "mean_absolute_difference_as_percent_of_the_mean_size": null, "mean_absolute_difference_in_changes_between_members_as_percent_of_their_mean_size": null}, "HSE06, relaxed against r²SCAN": {"on_each_member's_sign": {"agree": 0, "disagree": 0, "too_close_to_tell": 2}, "on_each_pair's_order": {"agree": 0, "disagree": 0, "too_close_to_tell": 1}, "mean_difference": -0.05, "mean_absolute_difference_as_percent_of_the_mean_size": null, "mean_absolute_difference_in_changes_between_members_as_percent_of_their_mean_size": null}}}, {"quantity": "the mean over sites of the level (+1/−1) from the conduction edge, in eV", "methods_and_checks": ["Plane-wave PAW DFT in our DFT code, in periodic amorphous cells of about 72 metal atoms that a learned potential quenched and r²SCAN relaxed. r²SCAN found the structures, and the hybrids are single points there. DD-PBE0 has 1/ε∞ of exact exchange, and HISS is a double range-separated hybrid. Each site is an O that was chosen at random, apart from its cell's others. \"HSE06, relaxed\" is no single point, but has each structure converged again in HSE06. At each charge DFT relaxed starting structures about the site. Where a first round of those gave a form of the wanted sort, with an even number of electrons, a learned potential proposed more. The lowest form of that sort was taken, which needn't be the lowest in the cell. Where hops were searched, it then settled, step by step, into any lower minimum that it reaches with its charge kept, either over less than 0.2 eV or, if that minimum is no hop away, by a way no higher than its lowest hop. The film wasn't annealed about it. At +1 it's the ion F⁻ at the chosen O's site, or within 2.5 Å of it. At −1, r²SCAN searched for a form that traps two further electrons on metals, of which one lies within 4.2 Å of that site or of the ion. Where there is none, or the level (+1/−1) lies over the conduction edge, it's a shallow donor as far as this search shows, and any such trap is at most metastable. Its starts had the ion at or beside its site, so that form and level are for an ion that has had no time to diffuse away. Parting into a neutral vacancy and a distant ion is often lower, and is estimated apart, where both were calculated. That adds the vacancy's formation energy to that of the added ion that is its cell's lowest in r²SCAN, with no interaction or barrier. Charge 0 wasn't searched, since all three traps of one electron that we tested gave it to the band in a larger cell. A formation energy has the Fermi level at the same method's conduction edge, counts F from ½F₂ and O from ½O₂ at rest, and has Kumagai and Oba's correction for a charge's images. A level (q/q′) is the Fermi level at which those charges' lowest forms tie. Unless they say otherwise, levels are counted from the same method's conduction edge in the perfect cell, with its atoms at rest, so a positive one is in the band. The valence edge is that cell's highest filled level, and a level under it means that the holes would rather be in the band. Two charges' forms may lie at different places, and what is calculated from both then includes the energy of that move. A site that has no such form, as one that traps nothing, has no value. Two sites that lead to one form count once. The methods share their sites, so they can agree on a difference that is only the sites' scatter. At 30 sites of ten such defects in three compositions, r²SCAN's search was repeated with up to twice the starts and other random shakes. Of their 55 forms, 51 kept their energy within 0.05 eV. The other four differed by 0.3 to 0.5 eV (20 to 35% of r²SCAN's mean gap), two each way, so a search can miss a lower form. The two that fell were among the five traps beside F or Cl, so the level (+1/−1) may well be too high, there by 0.15 eV. In cells four times as large, relaxed again in r²SCAN at the lower cutoff and with no new search, 55 formation energies moved by 0.13 eV, and 39 levels by 0.12 (root mean squares; both about 9% of that gap). Those of charged added O, of two holes and of two trapped electrons moved by up to 0.5. At the same structures, 16 r²SCAN levels differed in VASP by 0.04 eV, and 47 formation energies by 0.08 (root mean squares; 3 and 6% of that gap). From each method's conduction edge, 27 two-electron levels of added O, and of N, F or Cl in an O's place, lay on average 0.60 eV higher in r²SCAN than in the RPA with G₀W₀'s edge, and 0.42 higher in HSE06 (20 and 14% of G₀W₀'s gap). DD-PBE0's and HISS's differed from the RPA's by 2 and 4% of it (root mean squares). No energy or level of this defect in an amorphous film was compared with a measurement, so those and their trends with composition are unchecked. In crystals, the enthalpies of making ZnF₂ and GaF₃ from their metals' oxides and F₂, with O₂ given off, were compared with measured ones, at 298 K and with r²SCAN's harmonic modes. HSE06's were 2.5% off (0.05 eV for each F; a root mean square), within our bar of 0.2 eV, r²SCAN's and DD-PBE0's 3%, and HISS's 6%. In crystalline In₂O₃ and ZnO, r²SCAN's search found no form that traps further electrons. That agrees with measured films of In₂O₃ and (Mg,Zn)O, in which F is a shallow donor, though most of their F gives no carrier. HSE06's gap of amorphous InGaZnO₄ is 21% under measured ones, and DD-PBE0's and HISS's are 8 to 9% over."], "members": [{"member": "In:Ga:Zn = 3:1:1, cooled at 10 K/ps", "note": "Over 13 of 16 sites, with a standard error of about 0.09. It leaves out the 3 at which r²SCAN found no trap. At 11 of the 13 the trap is shallow in r²SCAN, and a larger cell may not hold it. Hops were searched at 16 sites, which lets a form settle lower.", "r²SCAN": 1.21, "HSE06": 1.07, "DD-PBE0": 0.74, "HISS": 0.83, "HSE06, relaxed": 1.02}, {"member": "In:Ga:Zn = 2:2:1, cooled at 10 K/ps", "note": "Over 14 of 16 sites, with a standard error of about 0.07. It leaves out the 1 at which r²SCAN found no trap. At 11 of the 14 the trap is shallow in r²SCAN, and a larger cell may not hold it. Hops were searched at 16 sites, which lets a form settle lower.", "r²SCAN": 0.9, "HSE06": 0.69, "DD-PBE0": 0.29, "HISS": 0.41, "HSE06, relaxed": 0.64}], "agreement": {"margin": 0.13, "all methods": {"on_each_member's_sign": {"agree": 2, "disagree": 0}, "on_each_pair's_order": {"agree": 1, "disagree": 0}}, "HSE06 against r²SCAN": {"on_each_member's_sign": {"agree": 2, "disagree": 0}, "on_each_pair's_order": {"agree": 1, "disagree": 0}, "mean_difference": -0.175, "mean_absolute_difference_as_percent_of_the_mean_size": 16.6, "mean_absolute_difference_in_changes_between_members_as_percent_of_their_mean_size": 22.6}, "DD-PBE0 against r²SCAN": {"on_each_member's_sign": {"agree": 2, "disagree": 0}, "on_each_pair's_order": {"agree": 1, "disagree": 0}, "mean_difference": -0.54, "mean_absolute_difference_as_percent_of_the_mean_size": 51.2, "mean_absolute_difference_in_changes_between_members_as_percent_of_their_mean_size": 45.2}, "HISS against r²SCAN": {"on_each_member's_sign": {"agree": 2, "disagree": 0}, "on_each_pair's_order": {"agree": 1, "disagree": 0}, "mean_difference": -0.435, "mean_absolute_difference_as_percent_of_the_mean_size": 41.2, "mean_absolute_difference_in_changes_between_members_as_percent_of_their_mean_size": 35.5}, "HSE06, relaxed against r²SCAN": {"on_each_member's_sign": {"agree": 2, "disagree": 0}, "on_each_pair's_order": {"agree": 1, "disagree": 0}, "mean_difference": -0.225, "mean_absolute_difference_as_percent_of_the_mean_size": 21.3, "mean_absolute_difference_in_changes_between_members_as_percent_of_their_mean_size": 22.6}}}, {"quantity": "the mean over sites of the formation energy at charge +1, in eV", "methods_and_checks": ["Plane-wave PAW DFT in our DFT code, in periodic amorphous cells of about 72 metal atoms that a learned potential quenched and r²SCAN relaxed. r²SCAN found the structures, and the hybrids are single points there. DD-PBE0 has 1/ε∞ of exact exchange, and HISS is a double range-separated hybrid. Each site is an O that was chosen at random, apart from its cell's others. \"HSE06, relaxed\" is no single point, but has each structure converged again in HSE06. At each charge DFT relaxed starting structures about the site. Where a first round of those gave a form of the wanted sort, with an even number of electrons, a learned potential proposed more. The lowest form of that sort was taken, which needn't be the lowest in the cell. Where hops were searched, it then settled, step by step, into any lower minimum that it reaches with its charge kept, either over less than 0.2 eV or, if that minimum is no hop away, by a way no higher than its lowest hop. The film wasn't annealed about it. At +1 it's the ion F⁻ at the chosen O's site, or within 2.5 Å of it. At −1, r²SCAN searched for a form that traps two further electrons on metals, of which one lies within 4.2 Å of that site or of the ion. Where there is none, or the level (+1/−1) lies over the conduction edge, it's a shallow donor as far as this search shows, and any such trap is at most metastable. Its starts had the ion at or beside its site, so that form and level are for an ion that has had no time to diffuse away. Parting into a neutral vacancy and a distant ion is often lower, and is estimated apart, where both were calculated. That adds the vacancy's formation energy to that of the added ion that is its cell's lowest in r²SCAN, with no interaction or barrier. Charge 0 wasn't searched, since all three traps of one electron that we tested gave it to the band in a larger cell. A formation energy has the Fermi level at the same method's conduction edge, counts F from ½F₂ and O from ½O₂ at rest, and has Kumagai and Oba's correction for a charge's images. A level (q/q′) is the Fermi level at which those charges' lowest forms tie. Unless they say otherwise, levels are counted from the same method's conduction edge in the perfect cell, with its atoms at rest, so a positive one is in the band. The valence edge is that cell's highest filled level, and a level under it means that the holes would rather be in the band. Two charges' forms may lie at different places, and what is calculated from both then includes the energy of that move. A site that has no such form, as one that traps nothing, has no value. Two sites that lead to one form count once. The methods share their sites, so they can agree on a difference that is only the sites' scatter. At 30 sites of ten such defects in three compositions, r²SCAN's search was repeated with up to twice the starts and other random shakes. Of their 55 forms, 51 kept their energy within 0.05 eV. The other four differed by 0.3 to 0.5 eV (20 to 35% of r²SCAN's mean gap), two each way, so a search can miss a lower form. The two that fell were among the five traps beside F or Cl, so the level (+1/−1) may well be too high, there by 0.15 eV. In cells four times as large, relaxed again in r²SCAN at the lower cutoff and with no new search, 55 formation energies moved by 0.13 eV, and 39 levels by 0.12 (root mean squares; both about 9% of that gap). Those of charged added O, of two holes and of two trapped electrons moved by up to 0.5. At the same structures, 16 r²SCAN levels differed in VASP by 0.04 eV, and 47 formation energies by 0.08 (root mean squares; 3 and 6% of that gap). From each method's conduction edge, 27 two-electron levels of added O, and of N, F or Cl in an O's place, lay on average 0.60 eV higher in r²SCAN than in the RPA with G₀W₀'s edge, and 0.42 higher in HSE06 (20 and 14% of G₀W₀'s gap). DD-PBE0's and HISS's differed from the RPA's by 2 and 4% of it (root mean squares). No energy or level of this defect in an amorphous film was compared with a measurement, so those and their trends with composition are unchecked. In crystals, the enthalpies of making ZnF₂ and GaF₃ from their metals' oxides and F₂, with O₂ given off, were compared with measured ones, at 298 K and with r²SCAN's harmonic modes. HSE06's were 2.5% off (0.05 eV for each F; a root mean square), within our bar of 0.2 eV, r²SCAN's and DD-PBE0's 3%, and HISS's 6%. In crystalline In₂O₃ and ZnO, r²SCAN's search found no form that traps further electrons. That agrees with measured films of In₂O₃ and (Mg,Zn)O, in which F is a shallow donor, though most of their F gives no carrier. HSE06's gap of amorphous InGaZnO₄ is 21% under measured ones, and DD-PBE0's and HISS's are 8 to 9% over."], "members": [{"member": "In:Ga:Zn = 3:1:1, cooled at 10 K/ps", "note": "Over 16 of 16 sites, with a standard error of about 0.09. At 3 of the 16 sites r²SCAN found no trap for further electrons at the defect. Hops were searched at 16 sites, which lets a form settle lower.", "r²SCAN": -1.55, "HSE06": -1.38, "DD-PBE0": -1.05, "HISS": -1.06, "HSE06, relaxed": -1.35}, {"member": "In:Ga:Zn = 2:2:1, cooled at 10 K/ps", "note": "Over 16 of 16 sites, with a standard error of about 0.07. At 1 of the 16 sites r²SCAN found no trap for further electrons at the defect. Hops were searched at 16 sites, which lets a form settle lower.", "r²SCAN": -1.19, "HSE06": -0.95, "DD-PBE0": -0.55, "HISS": -0.59, "HSE06, relaxed": -0.92}], "agreement": {"margin": 0.13, "all methods": {"on_each_member's_sign": {"agree": 2, "disagree": 0}, "on_each_pair's_order": {"agree": 1, "disagree": 0}}, "HSE06 against r²SCAN": {"on_each_member's_sign": {"agree": 2, "disagree": 0}, "on_each_pair's_order": {"agree": 1, "disagree": 0}, "mean_difference": 0.205, "mean_absolute_difference_as_percent_of_the_mean_size": 15.0, "mean_absolute_difference_in_changes_between_members_as_percent_of_their_mean_size": 19.4}, "DD-PBE0 against r²SCAN": {"on_each_member's_sign": {"agree": 2, "disagree": 0}, "on_each_pair's_order": {"agree": 1, "disagree": 0}, "mean_difference": 0.57, "mean_absolute_difference_as_percent_of_the_mean_size": 41.6, "mean_absolute_difference_in_changes_between_members_as_percent_of_their_mean_size": 38.9}, "HISS against r²SCAN": {"on_each_member's_sign": {"agree": 2, "disagree": 0}, "on_each_pair's_order": {"agree": 1, "disagree": 0}, "mean_difference": 0.545, "mean_absolute_difference_as_percent_of_the_mean_size": 39.8, "mean_absolute_difference_in_changes_between_members_as_percent_of_their_mean_size": 30.6}, "HSE06, relaxed against r²SCAN": {"on_each_member's_sign": {"agree": 2, "disagree": 0}, "on_each_pair's_order": {"agree": 1, "disagree": 0}, "mean_difference": 0.235, "mean_absolute_difference_as_percent_of_the_mean_size": 17.2, "mean_absolute_difference_in_changes_between_members_as_percent_of_their_mean_size": 19.4}}}, {"quantity": "the mean over sites of the formation energy at charge −1, in eV", "methods_and_checks": ["Plane-wave PAW DFT in our DFT code, in periodic amorphous cells of about 72 metal atoms that a learned potential quenched and r²SCAN relaxed. r²SCAN found the structures, and the hybrids are single points there. DD-PBE0 has 1/ε∞ of exact exchange, and HISS is a double range-separated hybrid. Each site is an O that was chosen at random, apart from its cell's others. \"HSE06, relaxed\" is no single point, but has each structure converged again in HSE06. At each charge DFT relaxed starting structures about the site. Where a first round of those gave a form of the wanted sort, with an even number of electrons, a learned potential proposed more. The lowest form of that sort was taken, which needn't be the lowest in the cell. Where hops were searched, it then settled, step by step, into any lower minimum that it reaches with its charge kept, either over less than 0.2 eV or, if that minimum is no hop away, by a way no higher than its lowest hop. The film wasn't annealed about it. At +1 it's the ion F⁻ at the chosen O's site, or within 2.5 Å of it. At −1, r²SCAN searched for a form that traps two further electrons on metals, of which one lies within 4.2 Å of that site or of the ion. Where there is none, or the level (+1/−1) lies over the conduction edge, it's a shallow donor as far as this search shows, and any such trap is at most metastable. Its starts had the ion at or beside its site, so that form and level are for an ion that has had no time to diffuse away. Parting into a neutral vacancy and a distant ion is often lower, and is estimated apart, where both were calculated. That adds the vacancy's formation energy to that of the added ion that is its cell's lowest in r²SCAN, with no interaction or barrier. Charge 0 wasn't searched, since all three traps of one electron that we tested gave it to the band in a larger cell. A formation energy has the Fermi level at the same method's conduction edge, counts F from ½F₂ and O from ½O₂ at rest, and has Kumagai and Oba's correction for a charge's images. A level (q/q′) is the Fermi level at which those charges' lowest forms tie. Unless they say otherwise, levels are counted from the same method's conduction edge in the perfect cell, with its atoms at rest, so a positive one is in the band. The valence edge is that cell's highest filled level, and a level under it means that the holes would rather be in the band. Two charges' forms may lie at different places, and what is calculated from both then includes the energy of that move. A site that has no such form, as one that traps nothing, has no value. Two sites that lead to one form count once. The methods share their sites, so they can agree on a difference that is only the sites' scatter. At 30 sites of ten such defects in three compositions, r²SCAN's search was repeated with up to twice the starts and other random shakes. Of their 55 forms, 51 kept their energy within 0.05 eV. The other four differed by 0.3 to 0.5 eV (20 to 35% of r²SCAN's mean gap), two each way, so a search can miss a lower form. The two that fell were among the five traps beside F or Cl, so the level (+1/−1) may well be too high, there by 0.15 eV. In cells four times as large, relaxed again in r²SCAN at the lower cutoff and with no new search, 55 formation energies moved by 0.13 eV, and 39 levels by 0.12 (root mean squares; both about 9% of that gap). Those of charged added O, of two holes and of two trapped electrons moved by up to 0.5. At the same structures, 16 r²SCAN levels differed in VASP by 0.04 eV, and 47 formation energies by 0.08 (root mean squares; 3 and 6% of that gap). From each method's conduction edge, 27 two-electron levels of added O, and of N, F or Cl in an O's place, lay on average 0.60 eV higher in r²SCAN than in the RPA with G₀W₀'s edge, and 0.42 higher in HSE06 (20 and 14% of G₀W₀'s gap). DD-PBE0's and HISS's differed from the RPA's by 2 and 4% of it (root mean squares). No energy or level of this defect in an amorphous film was compared with a measurement, so those and their trends with composition are unchecked. In crystals, the enthalpies of making ZnF₂ and GaF₃ from their metals' oxides and F₂, with O₂ given off, were compared with measured ones, at 298 K and with r²SCAN's harmonic modes. HSE06's were 2.5% off (0.05 eV for each F; a root mean square), within our bar of 0.2 eV, r²SCAN's and DD-PBE0's 3%, and HISS's 6%. In crystalline In₂O₃ and ZnO, r²SCAN's search found no form that traps further electrons. That agrees with measured films of In₂O₃ and (Mg,Zn)O, in which F is a shallow donor, though most of their F gives no carrier. HSE06's gap of amorphous InGaZnO₄ is 21% under measured ones, and DD-PBE0's and HISS's are 8 to 9% over."], "members": [{"member": "In:Ga:Zn = 3:1:1, cooled at 10 K/ps", "note": "Over 13 of 16 sites, with a standard error of about 0.18. At 3 of the 16 sites r²SCAN found no trap for further electrons at the defect. At 11 of the 13 the trap is shallow in r²SCAN, and a larger cell may not hold it. Hops were searched at 16 sites, which lets a form settle lower.", "r²SCAN": 0.82, "HSE06": 0.69, "DD-PBE0": 0.37, "HISS": 0.53, "HSE06, relaxed": 0.64}, {"member": "In:Ga:Zn = 2:2:1, cooled at 10 K/ps", "note": "Over 14 of 16 sites, with a standard error of about 0.12. At 1 of the 16 sites r²SCAN found no trap for further electrons at the defect. At 11 of the 14 the trap is shallow in r²SCAN, and a larger cell may not hold it. Hops were searched at 16 sites, which lets a form settle lower.", "r²SCAN": 0.6, "HSE06": 0.43, "DD-PBE0": 0.04, "HISS": 0.24, "HSE06, relaxed": 0.37}], "agreement": {"margin": 0.25, "all methods": {"on_each_member's_sign": {"agree": 1, "disagree": 0, "too_close_to_tell": 1}, "on_each_pair's_order": {"agree": 0, "disagree": 0, "too_close_to_tell": 1}}, "HSE06 against r²SCAN": {"on_each_member's_sign": {"agree": 2, "disagree": 0}, "on_each_pair's_order": {"agree": 0, "disagree": 0, "too_close_to_tell": 1}, "mean_difference": -0.15, "mean_absolute_difference_as_percent_of_the_mean_size": 21.1, "mean_absolute_difference_in_changes_between_members_as_percent_of_their_mean_size": null}, "DD-PBE0 against r²SCAN": {"on_each_member's_sign": {"agree": 1, "disagree": 0, "too_close_to_tell": 1}, "on_each_pair's_order": {"agree": 0, "disagree": 0, "too_close_to_tell": 1}, "mean_difference": -0.505, "mean_absolute_difference_as_percent_of_the_mean_size": 71.1, "mean_absolute_difference_in_changes_between_members_as_percent_of_their_mean_size": null}, "HISS against r²SCAN": {"on_each_member's_sign": {"agree": 1, "disagree": 0, "too_close_to_tell": 1}, "on_each_pair's_order": {"agree": 0, "disagree": 0, "too_close_to_tell": 1}, "mean_difference": -0.325, "mean_absolute_difference_as_percent_of_the_mean_size": 45.8, "mean_absolute_difference_in_changes_between_members_as_percent_of_their_mean_size": null}, "HSE06, relaxed against r²SCAN": {"on_each_member's_sign": {"agree": 2, "disagree": 0}, "on_each_pair's_order": {"agree": 0, "disagree": 0, "too_close_to_tell": 1}, "mean_difference": -0.205, "mean_absolute_difference_as_percent_of_the_mean_size": 28.9, "mean_absolute_difference_in_changes_between_members_as_percent_of_their_mean_size": null}}}]}